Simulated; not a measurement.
{"formula": "MgRhGe", "space_group": "P4/nmm", "property": "electric field gradients and quadrupole couplings", "method": {"name": "r²SCAN", "program": "dft", "known_error": "In our tests on 74 crystals, 83 quadrupole couplings of various elements lay typically 10% from the measured ones, and within 25% four times in five, though small ones can be far off."}, "notes": ["The gradients are for atoms at rest. Vzz is the tensor's principal value of largest size. A coupling is the size of eQVzz/h, for the isotope's tabulated quadrupole moment Q (Stone, IAEA, INDC(NDS)-0833, 2021)."], "caution": "Some of these results are doubtful; see the notes after them.", "values": {"sites": {"Mg": {"Vzz_1e21_V_per_m2": -1.34, "asymmetry": 0.0, "Vzz_axis": "along c (towards a neighbouring Ge)", "isotope": "25Mg", "quadrupole_coupling_size_MHz": 6.46, "highest_NQR_line_MHz": 1.94}, "Rh": {"Vzz_1e21_V_per_m2": 1.03, "asymmetry": 0.0}, "Ge": {"Vzz_1e21_V_per_m2": -5.83, "asymmetry": 0.0, "isotope": "73Ge", "quadrupole_coupling_size_MHz": 27.6, "highest_NQR_line_MHz": 4.6}}}, "structure": {"origin_choice": 2, "cell": {"a": 4.057, "c": 6.173}, "sites": [["Mg", "2c", 0.25, 0.25, 0.3144], ["Rh", "2a", 0.75, 0.25, 0], ["Ge", "2c", 0.25, 0.25, 0.7608]], "relaxed_in": "r²SCAN", "starting_structure": "a calculated one from the Open Quantum Materials Database"}, "ground_state": {"method": "r²SCAN", "program": "dft", "energy_above_hull_meV_per_atom": 32, "magnetic_order": "none"}, "notes_on_the_results": {"notes": ["At Rh and Ge, a coarser mesh of k-points may change the gradient by up to a quarter, or by 0.04 × 10²¹ V/m² where it is small.", "The remaining notes are on the crystal's structure and ground state.", "The crystal lies 32 meV per atom above another structure of this formula, one from Alexandria in space group Pnma."]}, "run_times": {"this_property": ["r²SCAN single point with electric field gradients (6 atoms, 3,872 k-points): 11 s on 16 vCPUs (Intel Xeon).", "r²SCAN single point with electric field gradients (6 atoms, 1,694 k-points): 18 s on 4 vCPUs (Intel Xeon).", "Together these used 4.1 vCPU-minutes."]}}